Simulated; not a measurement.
{"formula": "BeZnSi2P4", "space_group": "I-4", "property": "point defect", "of": {"defect": "Al on Be's site"}, "method": {"name": "DD-RSH-CAM supercell at one k-point, with the atoms held where r²SCAN left them after a search in PBEsol, and corrected for its size", "program": "VASP 6.6.1, with our DFT code for the band gap and the permittivities, and pydefect 0.10.1 for the correction", "known_error": "Seventeen donors' levels were 0.19 eV from measured ones on average, but the six deeper than 0.1 eV were 0.4 off and the worst 1.7."}, "notes": ["Charges from +1 to −1 were calculated, in a supercell of 48 atoms whose images lie 9.8 Å apart. There, at one mean-value k-point, away from Γ, VASP relaxed nine defect structures with PBEsol, and then, with r²SCAN, the best at each charge that the defect held. A relaxation stops, often at its first step in the second functional, once it is predicted to gain under 4 meV more in the first or 8 meV in the second, and that gain is counted. One that runs out of steps may have up to 50 meV left. The size correction (after Kumagai and Oba) uses a static permittivity of 10.5 to 10.8 by axis.", "Only the nearest neighbours are listed, so longer bonds may be left out.", "A shallow level's depth isn't the hybrid's own, since the model takes its mass and permittivity from the study in r²SCAN.", "The remaining notes are on the crystal's structure and ground state.", "The gap in r²SCAN is typically 20 to 30% too narrow, by our tests."], "caution": "Some of these results are doubtful; see the notes after them.", "structure": {"cell": {"a": 5.242, "c": 10.356}, "sites": [["Be", "2a", 0, 0, 0], ["Zn", "2c", 0, 0.5, 0.25], ["Si", "2b", 0, 0, 0.5], ["Si", "2d", 0, 0.5, 0.75], ["P", "8g", 0.2372, 0.2519, 0.8803]], "relaxed_in": "r²SCAN", "starting_structure": "a calculated one from the Open Quantum Materials Database"}, "values": {"host_band_gap_eV": 2.01, "stable_charges": [1, 0], "transition_levels": [{"charges": "+1/0", "above_valence_band_eV": 1.96, "below_conduction_band_eV": 0.05, "kind": "shallow donor"}]}, "ground_state": {"method": "r²SCAN", "program": "our DFT code", "energy_above_hull_meV_per_atom": 10, "magnetic_order": "none"}, "notes_on_the_results": {"notes": ["VASP then ran DD-RSH-CAM on two of the defect's structures and on the perfect cell, with the atoms held. Those are the states that were stable in r²SCAN or might become so, and the hybrid hasn't tested any other charge. The valence-band top is the perfect cell's highest level, moved by r²SCAN's step from its k-point to the true top, and the gap of 2.0 eV is DD-RSH-CAM's by our DFT code. DD-RSH-CAM's share of exact exchange falls from 100% at short range to 11% at long range, which is the inverse of the crystal's electronic permittivity, and is half way between at 0.4 Å.", "As the Fermi level rises through the gap, the defect's charge goes from +1 to 0. (+1/0) is shallow: no deeper state of its electron was found, and a hydrogen-like model with a calculated band mass of 0.42 free-electron masses binds it by roughly 0.051 eV. No negative state was found to be stable in the gap.", "Counting from the valence-band top, the study from r²SCAN's energies, in HSE06's gap of 2.0 eV, has (+1/0) shallow, about 0.051 eV from the conduction-band bottom by a hydrogen-like model.", "At a charge of +1, it has 4 P at 2.34 Å, where Be had 4 P at 2.20 Å.", "In DD-RSH-CAM some of the charge is in a band at a charge of 0, so that state is left out.", "At a charge of −1 the extra electrons spread widely from each of the search's usual starting structures that settled in PBEsol, whose conduction band lies too low. So three distorted starting structures were relaxed again at a k-point where that band lies 0.10 eV higher. None gave a settled structure with those electrons localised in the gap. A DX centre isn't ruled out.", "These further numbers aren't settled. A state at a charge of 0 isn't counted, since some of the charge is in a band. If it is counted, then by DD-RSH-CAM's own states, at +1 and 0, (+1/0) lies 0.07 eV inside the conduction band. The energy of so spread an electron depends on the cell. At its one k-point, the perfect crystal's lowest empty level lies 0.59 eV above the conduction-band bottom, and the electron gains up to 0.22 eV by exchange with itself."]}, "run_times": {"this_property": ["Our DFT code, r²SCAN DFPT permittivity and Born charges with their ground state (8 atoms, 5×5×5 k-mesh, further k-points of its own for the field's response): 10 s on 16 vCPUs (AMD EPYC).", "Our DFT code, RPA@r²SCAN dielectric matrix at one q-point with its ground state (8 atoms, 9 k-points, 1,277 empty bands, 150 eV screening cutoff): 25 s on 16 vCPUs (AMD EPYC).", "Our DFT code, DD-RSH-CAM single point (8 atoms, 75 k-points): 27 s on 16 vCPUs (AMD EPYC).", "Our DFT code, DD-RSH-CAM's screened stand-in single point with band energies (8 atoms, 75 k-points, bands at 4 k-points): 54 s on 16 vCPUs (AMD EPYC).", "Our DFT code, r²SCAN single point (8 atoms, 75 k-points): 6 s on 4 vCPUs (AMD EPYC).", "Our DFT code, HSE06 single point with band energies (8 atoms, 75 k-points, bands at 4 k-points): 61 s on 16 vCPUs (AMD EPYC).", "Our DFT code, r²SCAN single point with band energies (8 atoms, 128 k-points, bands at 4 k-points): 9 s on 4 vCPUs (AMD EPYC).", "Our DFT code, r²SCAN DFPT Γ-point phonons, permittivity and Born charges with their ground state (8 atoms, 5×5×5 k-mesh, further k-points of its own for the field's response): 15 s on 16 vCPUs (AMD EPYC).", "pydefect, finite-size charge corrections, 9 runs: 2 to 3 s each on 4 vCPUs (AMD EPYC), summing to 20 s.", "Its runs, timed or not, include those on the perfect crystal, and the semilocal search for the defect's structures."]}}